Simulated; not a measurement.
{"formula": "LaYAuZn", "space_group": "F-43m", "property": "Bader charges", "method": {"name": "r²SCAN, with Bader's analysis of the density", "program": "our DFT code", "known_error": "In our tests on over 100 crystals, our DFT code's and VASP's mean charges of an element differed by 0.01 e in the median, and by about 0.3 e at most, in perchlorates, where our DFT code's match a calculation with all the electrons."}, "notes": ["A Bader charge is not an oxidation state: in a salt it's usually smaller, and in an alloy it also counts how the atoms share the space.", "Our own script averages the atoms' charges, and gives any maximum of the density on a bond between two like atoms of a non-metal or metalloid to those atoms.", "Electrons between the atoms, as in an electride, count as an atom's unless the density has a maximum there.", "The values leave out spin–orbit coupling."], "values": {"mean_charges_e": {"La": 1.35, "Y": 1.61, "Au": -1.87, "Zn": -1.09}, "mean_basin_volumes_Å3": {"La": 23.0, "Y": 17.6, "Au": 33.0, "Zn": 26.0}}, "structure": {"cell": {"a": 7.362}, "sites": [["La", "4a", 0, 0, 0], ["Y", "4b", 0.5, 0.5, 0.5], ["Au", "4c", 0.25, 0.25, 0.25], ["Zn", "4d", 0.75, 0.75, 0.75]], "relaxed_in": "r²SCAN", "starting_structure": "a calculated one from the Alexandria database"}, "ground_state": {"method": "r²SCAN", "program": "our DFT code", "energy_above_hull_meV_per_atom": 69, "magnetic_order": "none"}, "run_times": {"this_property": ["Our DFT code, r²SCAN single point with Bader charges (4 atoms, 13×13×13 k-mesh): 23 s on 4 vCPUs (Intel Xeon)."]}}